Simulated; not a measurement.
{"material": "amorphous Al₀.₅Mg₀.₅O₀.₉₁N₀.₂₃ on monolayer WS₂", "family": "amorphous insulators on monolayer channels", "design": {"channel": "WS2", "host": "Mg", "guest": "Al", "share": 0.5, "nitrogen": 0.2}, "what": "band alignment of amorphous Al₀.₅Mg₀.₅O₀.₉₁N₀.₂₃ and monolayer WS₂, as the mean of 16 stacks", "method": "A stack is periodic, with one perfect trigonal prismatic sheet of 12 formula units between the two faces of a film of the insulator. The film was melted and quenched alone by the learned potential PET-MAD, with every mass set to 25 u, and four hydrogens on each face, which extra anions balance (two H₂O in an oxide). Restraints kept it within 21 Å, the anions apart, and each hydrogen on an anion near its face. That potential, with D3's dispersion, laid the sheet on the film and set the stack's height. Then r²SCAN+rVV10 relaxed its atoms for up to about eight steps at Γ, and r²SCAN at one other k-point lined up the sheet and the film's middle by the potentials at their atoms. The insulator's edges are medians over 6 cells of the glass alone, which PET-MAD quenched and r²SCAN relaxed. They are from PBE0 with 1/ε∞ of exact exchange, in one snapshot of PET-MAD's zero-point and 300 K vibrations. The sheet is cut from the 2H crystal, as r²SCAN+rVV10 relaxes that. Its edges are the free sheet's in HSE06, each moved as spin–orbit coupling moves r²SCAN's. The code is our DFT code, but for the crystal, the spin–orbit shifts and the glass's ε∞, which are VASP's. The optical permittivity is from r²SCAN in VASP.", "check_against_measurements": {"summary": "This method failed its check, against 20 barriers for holes by photoemission on MoS₂ and WS₂ of one or more layers. A change of insulator was 1.31 eV off (root mean square), where 0.5 was allowed and predicting no change gives 1.28. The values were 1.0 eV off, and the worst, one each of TiO₂ and ZnO, 2.5 eV. Three changes of channel on silica were 0.95 eV off, against 0.57. Six conduction edges by internal photoemission were from 0.4 eV too low to 1.4 eV too high. These figures are from before hydrogen was tethered to the anions in the melt. The channel's gap, which the barrier for electrons subtracts, is unchecked, as are the density, the permittivity and the bonds.", "properties": {}}, "caveats": ["The barriers rest on the dipoles of the film's faces, which the potential and the assumed amount of hydrogen set, and the standard errors leave that out. The potential feels no long-range field, and nothing keeps a film unpolarised. So a stack's barriers are for the film's middle, between faces whose own can differ by 2 eV. An insulator that is grown on a sheet may meet it quite differently, and its screening of the sheet's gap isn't included.", "A stack has a gap if r²SCAN gives it over 0.3 eV at its one k-point. The others are averaged in, and the mean is unsound if they are the majority.", "By our own rule, a cell is partly crystallised if its cations' strongest Bragg peak is over half a perfect crystal's. Glassy ones have 0.15 to 0.4 of it, and some lie between.", "The hybrid's gaps of these glasses can miss those of real films by about 2 eV either way. Silica's is 9.9 eV against a measured 8.9 (Afanas'ev and Stesmans, 2000).", "The quick quench leaves defects in some films, such as molecules of water, or silicon with under four anions."], "against_photoemission": "This very pair wasn't compared. In the check's Al₂O₃ on monolayer WS₂, the barrier for holes is 0.32 eV above one group's measured value. Nitrogen moves the valence edge, and this design may miss by another amount.", "percent_of_stacks_with_a_gap": 93.75, "channel_gap_ev": 2.09, "values": {"electron_barrier_ev": 2.259, "hole_barrier_ev": 0.674, "insulator_gap_ev": 5.023, "density_g_cm3": 2.876, "optical_permittivity": 3.073}, "standard_errors_of_sampling": {"electron_barrier_ev": 0.108, "hole_barrier_ev": 0.119, "insulator_gap_ev": 0.033, "density_g_cm3": 0.029, "optical_permittivity": 0.022}, "standard_deviation_between_stacks_ev": 0.382, "with_the_glass_edges_from": {"r2scan": {"electron_barrier_ev": 1.635, "hole_barrier_ev": -0.761}, "hse06": {"electron_barrier_ev": 1.775, "hole_barrier_ev": -0.081}, "dielectric_dependent_pbe0_at_rest": {"electron_barrier_ev": 2.312, "hole_barrier_ev": 0.72}}, "partly_crystallised_but_counted_with_the_rest": {"stacks": "0 of 16", "cells_of_the_glass": "0 of 6"}, "estimate_for_four_sheets": {"how": "No such stack was calculated. Four free sheets' edges are placed by the potentials at their outermost sheet's atoms, in the monolayer's line-up. They are from a 6×6 k-mesh, which can widen the gap by about 0.1 eV.", "electron_barrier_ev": 2.294, "hole_barrier_ev": 1.055, "channel_gap_ev": 1.674}, "definitions": "The barrier for holes is the channel's valence edge less the insulator's, and that for electrons is the insulator's conduction edge less the channel's. By our own rule, the glass's valence edge passes over one filled level for every 20 anions, which in oxides usually puts it 0.2 to 0.7 eV under the highest, and with nitrogen can put it further. Its conduction edge passes over up to as many empty levels that are spread over fewer than ten atoms.", "run_times": ["r²SCAN and HSE06 on the channel in our DFT code, 2 runs (3 to 12 atoms): 22 to 28 s each on 16 vCPUs (AMD EPYC, Intel Xeon).", "melt, quench and vibrations of the glass with PET-MAD, 6 runs (128 atoms): 2,380 to 2,779 s each on 4 vCPUs (AMD EPYC).", "r²SCAN relaxation of the glass in our DFT code, 6 runs (128 atoms): 133 to 356 s each on 16 vCPUs (AMD EPYC).", "levels of the glass in our DFT code, once with HSE06 and twice with dielectric-dependent PBE0, 6 runs (128 atoms): 205 to 365 s each on 16 vCPUs (AMD EPYC, Intel Xeon).", "melt and quench of the film with PET-MAD, 16 runs (157 atoms): 1,321 to 4,149 s each on 4 vCPUs (AMD EPYC, Intel Xeon).", "relaxation of the sheet on the film with PET-MAD and D3, 16 runs (193 atoms): 454 to 934 s each on 4 vCPUs (AMD EPYC, Intel Xeon).", "r²SCAN+rVV10 relaxation of the stack in our DFT code, 16 runs (193 atoms): 60 to 250 s each on 16 vCPUs (AMD EPYC, Intel Xeon)."]}